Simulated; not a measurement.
{"series": "dissociative adsorption, as the crystal changes (reaction: Al(CH₃)₃(g) → Al(CH₃)₂* + CH₃*; face: (111)B-2×2; cover of the other sites: none; at two atoms of one trimer (bare As and bare As))", "what_changes": "the crystal", "about": "These values are gathered from the members' own records, and the series may have further members that aren't given here. A pair of members is compared in the methods that have both. The methods disagree on it if two put it in opposite orders, each by more than any stated margin, and it's otherwise too close to tell if one is within that margin. Signs are counted likewise. A percentage is null where the mean size is within the margin. Agreement between methods doesn't show that they're right.", "quantities": [{"quantity": "the barrier from the lowest earlier minimum on the surface to the saddle, in eV", "methods_and_checks": ["Plane-wave PAW DFT on slabs in the DFT code, with no zero-point terms. A learned potential proposed the structures, r²SCAN+rVV10 converged them, and any other method is a single point on those. This sort of step missed our check against measurements. Against 3 measured activation energies of hydrides' and HCl's sticking on Si(001) and Ge(001), with zero-point terms added and the lowest of our mechanisms for each, r²SCAN+rVV10 was off by 0.33 eV on average (98% of their mean size), and too low in each. On the same structures the error was 0.26 eV (77%) in HSE06-D3(BJ), 0.21 eV (62%) in rev-vdW-DF2, 0.19 eV (57%) in RPBE. An apparent activation energy of sticking is only a rough measure of the saddle's energy from the gas. RPBE has no dispersion term, so can put a state that dispersion binds, as it does a large adsorbed molecule, far too high. The methods' agreement is therefore also counted without it."], "members": [{"member": "GaAs", "r²SCAN+rVV10": 1.44, "HSE06-D3(BJ)": 1.45, "rev-vdW-DF2": 1.41, "RPBE": 1.63}, {"member": "InAs", "note": "Its own record lists a doubt. In its lowest product a fragment is also bonded to a further atom of the surface, and other members may have missed such a form. ", "r²SCAN+rVV10": 1.32, "HSE06-D3(BJ)": 1.42, "rev-vdW-DF2": 1.23, "RPBE": 1.06, "ωB97M-V": 1.45}], "agreement": {"margin": 0.03, "all methods but RPBE": {"on_each_member's_sign": {"agree": 2, "disagree": 0}, "on_each_pair's_order": {"agree": 0, "disagree": 0, "too_close_to_tell": 1}}, "all methods": {"on_each_member's_sign": {"agree": 2, "disagree": 0}, "on_each_pair's_order": {"agree": 0, "disagree": 0, "too_close_to_tell": 1}}, "HSE06-D3(BJ) against r²SCAN+rVV10": {"on_each_member's_sign": {"agree": 2, "disagree": 0}, "on_each_pair's_order": {"agree": 0, "disagree": 0, "too_close_to_tell": 1}, "mean_difference": 0.055, "mean_absolute_difference_as_percent_of_the_mean_size": 4.0, "mean_absolute_difference_in_changes_between_members_as_percent_of_their_mean_size": 75.0}, "rev-vdW-DF2 against r²SCAN+rVV10": {"on_each_member's_sign": {"agree": 2, "disagree": 0}, "on_each_pair's_order": {"agree": 1, "disagree": 0}, "mean_difference": -0.06, "mean_absolute_difference_as_percent_of_the_mean_size": 4.3, "mean_absolute_difference_in_changes_between_members_as_percent_of_their_mean_size": 50.0}, "RPBE against r²SCAN+rVV10": {"on_each_member's_sign": {"agree": 2, "disagree": 0}, "on_each_pair's_order": {"agree": 1, "disagree": 0}, "mean_difference": -0.035, "mean_absolute_difference_as_percent_of_the_mean_size": 16.3, "mean_absolute_difference_in_changes_between_members_as_percent_of_their_mean_size": 375.0}}}, {"quantity": "the largest rise on the whole way from the reactants to the products, any desorption included, in eV", "methods_and_checks": ["Plane-wave PAW DFT on slabs in the DFT code, with no zero-point terms. A learned potential proposed the structures, r²SCAN+rVV10 converged them, and any other method is a single point on those. This sort of step missed our check against measurements. Against 3 measured activation energies of hydrides' and HCl's sticking on Si(001) and Ge(001), with zero-point terms added and the lowest of our mechanisms for each, r²SCAN+rVV10 was off by 0.33 eV on average (98% of their mean size), and too low in each. On the same structures the error was 0.26 eV (77%) in HSE06-D3(BJ), 0.21 eV (62%) in rev-vdW-DF2, 0.19 eV (57%) in RPBE. An apparent activation energy of sticking is only a rough measure of the saddle's energy from the gas. RPBE has no dispersion term, so can put a state that dispersion binds, as it does a large adsorbed molecule, far too high. The methods' agreement is therefore also counted without it."], "members": [{"member": "GaAs", "r²SCAN+rVV10": 1.44, "HSE06-D3(BJ)": 1.45, "rev-vdW-DF2": 1.41, "RPBE": 1.82}, {"member": "InAs", "note": "Its own record lists a doubt. In its lowest product a fragment is also bonded to a further atom of the surface, and other members may have missed such a form. ", "r²SCAN+rVV10": 1.32, "HSE06-D3(BJ)": 1.42, "rev-vdW-DF2": 1.23, "RPBE": 1.22, "ωB97M-V": 1.45}], "agreement": {"margin": 0.03, "all methods but RPBE": {"on_each_member's_sign": {"agree": 2, "disagree": 0}, "on_each_pair's_order": {"agree": 0, "disagree": 0, "too_close_to_tell": 1}}, "all methods": {"on_each_member's_sign": {"agree": 2, "disagree": 0}, "on_each_pair's_order": {"agree": 0, "disagree": 0, "too_close_to_tell": 1}}, "HSE06-D3(BJ) against r²SCAN+rVV10": {"on_each_member's_sign": {"agree": 2, "disagree": 0}, "on_each_pair's_order": {"agree": 0, "disagree": 0, "too_close_to_tell": 1}, "mean_difference": 0.055, "mean_absolute_difference_as_percent_of_the_mean_size": 4.0, "mean_absolute_difference_in_changes_between_members_as_percent_of_their_mean_size": 75.0}, "rev-vdW-DF2 against r²SCAN+rVV10": {"on_each_member's_sign": {"agree": 2, "disagree": 0}, "on_each_pair's_order": {"agree": 1, "disagree": 0}, "mean_difference": -0.06, "mean_absolute_difference_as_percent_of_the_mean_size": 4.3, "mean_absolute_difference_in_changes_between_members_as_percent_of_their_mean_size": 50.0}, "RPBE against r²SCAN+rVV10": {"on_each_member's_sign": {"agree": 2, "disagree": 0}, "on_each_pair's_order": {"agree": 1, "disagree": 0}, "mean_difference": 0.14, "mean_absolute_difference_as_percent_of_the_mean_size": 17.4, "mean_absolute_difference_in_changes_between_members_as_percent_of_their_mean_size": 400.0}}}, {"quantity": "the saddle's energy from the gas, in eV", "methods_and_checks": ["Plane-wave PAW DFT on slabs in the DFT code, with no zero-point terms. A learned potential proposed the structures, r²SCAN+rVV10 converged them, and any other method is a single point on those. This sort of step missed our check against measurements. Against 3 measured activation energies of hydrides' and HCl's sticking on Si(001) and Ge(001), with zero-point terms added and the lowest of our mechanisms for each, r²SCAN+rVV10 was off by 0.33 eV on average (98% of their mean size), and too low in each. On the same structures the error was 0.26 eV (77%) in HSE06-D3(BJ), 0.21 eV (62%) in rev-vdW-DF2, 0.19 eV (57%) in RPBE. An apparent activation energy of sticking is only a rough measure of the saddle's energy from the gas. RPBE has no dispersion term, so can put a state that dispersion binds, as it does a large adsorbed molecule, far too high. The methods' agreement is therefore also counted without it."], "members": [{"member": "GaAs", "r²SCAN+rVV10": 0.83, "HSE06-D3(BJ)": 0.65, "rev-vdW-DF2": 0.88, "RPBE": 1.82}, {"member": "InAs", "note": "Its own record lists a doubt. In its lowest product a fragment is also bonded to a further atom of the surface, and other members may have missed such a form. ", "r²SCAN+rVV10": 0.62, "HSE06-D3(BJ)": 0.52, "rev-vdW-DF2": 0.62, "RPBE": 1.22, "ωB97M-V": 0.71}], "agreement": {"margin": 0.03, "all methods but RPBE": {"on_each_member's_sign": {"agree": 2, "disagree": 0}, "on_each_pair's_order": {"agree": 1, "disagree": 0}}, "all methods": {"on_each_member's_sign": {"agree": 2, "disagree": 0}, "on_each_pair's_order": {"agree": 1, "disagree": 0}}, "HSE06-D3(BJ) against r²SCAN+rVV10": {"on_each_member's_sign": {"agree": 2, "disagree": 0}, "on_each_pair's_order": {"agree": 1, "disagree": 0}, "mean_difference": -0.14, "mean_absolute_difference_as_percent_of_the_mean_size": 19.3, "mean_absolute_difference_in_changes_between_members_as_percent_of_their_mean_size": 38.1}, "rev-vdW-DF2 against r²SCAN+rVV10": {"on_each_member's_sign": {"agree": 2, "disagree": 0}, "on_each_pair's_order": {"agree": 1, "disagree": 0}, "mean_difference": 0.025, "mean_absolute_difference_as_percent_of_the_mean_size": 3.4, "mean_absolute_difference_in_changes_between_members_as_percent_of_their_mean_size": 23.8}, "RPBE against r²SCAN+rVV10": {"on_each_member's_sign": {"agree": 2, "disagree": 0}, "on_each_pair's_order": {"agree": 1, "disagree": 0}, "mean_difference": 0.795, "mean_absolute_difference_as_percent_of_the_mean_size": 109.7, "mean_absolute_difference_in_changes_between_members_as_percent_of_their_mean_size": 185.7}}}, {"quantity": "the adsorption energy, in eV", "methods_and_checks": ["Plane-wave PAW DFT on slabs in the DFT code, with no zero-point terms. A learned potential proposed the structures, r²SCAN+rVV10 converged them, and any other method is a single point on those. This sort of step missed our check against measurements. Against 3 measured activation energies of hydrides' and HCl's sticking on Si(001) and Ge(001), with zero-point terms added and the lowest of our mechanisms for each, r²SCAN+rVV10 was off by 0.33 eV on average (98% of their mean size), and too low in each. On the same structures the error was 0.26 eV (77%) in HSE06-D3(BJ), 0.21 eV (62%) in rev-vdW-DF2, 0.19 eV (57%) in RPBE. An apparent activation energy of sticking is only a rough measure of the saddle's energy from the gas. RPBE has no dispersion term, so can put a state that dispersion binds, as it does a large adsorbed molecule, far too high. The methods' agreement is therefore also counted without it."], "members": [{"member": "GaAs", "r²SCAN+rVV10": -0.61, "HSE06-D3(BJ)": -0.8, "rev-vdW-DF2": -0.54, "RPBE": 0.18}, {"member": "InAs", "note": "Its own record lists a doubt. In its lowest product a fragment is also bonded to a further atom of the surface, and other members may have missed such a form. ", "r²SCAN+rVV10": -0.7, "HSE06-D3(BJ)": -0.9, "rev-vdW-DF2": -0.6, "RPBE": 0.17, "ωB97M-V": -0.74}], "agreement": {"margin": 0.03, "all methods but RPBE": {"on_each_member's_sign": {"agree": 2, "disagree": 0}, "on_each_pair's_order": {"agree": 1, "disagree": 0}}, "all methods": {"on_each_member's_sign": {"agree": 0, "disagree": 2}, "on_each_pair's_order": {"agree": 0, "disagree": 0, "too_close_to_tell": 1}}, "HSE06-D3(BJ) against r²SCAN+rVV10": {"on_each_member's_sign": {"agree": 2, "disagree": 0}, "on_each_pair's_order": {"agree": 1, "disagree": 0}, "mean_difference": -0.195, "mean_absolute_difference_as_percent_of_the_mean_size": 29.8, "mean_absolute_difference_in_changes_between_members_as_percent_of_their_mean_size": 11.1}, "rev-vdW-DF2 against r²SCAN+rVV10": {"on_each_member's_sign": {"agree": 2, "disagree": 0}, "on_each_pair's_order": {"agree": 1, "disagree": 0}, "mean_difference": 0.085, "mean_absolute_difference_as_percent_of_the_mean_size": 13.0, "mean_absolute_difference_in_changes_between_members_as_percent_of_their_mean_size": 33.3}, "RPBE against r²SCAN+rVV10": {"on_each_member's_sign": {"agree": 0, "disagree": 2}, "on_each_pair's_order": {"agree": 0, "disagree": 0, "too_close_to_tell": 1}, "mean_difference": 0.83, "mean_absolute_difference_as_percent_of_the_mean_size": 126.7, "mean_absolute_difference_in_changes_between_members_as_percent_of_their_mean_size": 88.9}}}, {"quantity": "the reaction energy, in eV", "methods_and_checks": ["Plane-wave PAW DFT on slabs in the DFT code, with no zero-point terms. A learned potential proposed the structures, r²SCAN+rVV10 converged them, and any other method is a single point on those. This sort of step missed our check against measurements. Against 3 measured activation energies of hydrides' and HCl's sticking on Si(001) and Ge(001), with zero-point terms added and the lowest of our mechanisms for each, r²SCAN+rVV10 was off by 0.33 eV on average (98% of their mean size), and too low in each. On the same structures the error was 0.26 eV (77%) in HSE06-D3(BJ), 0.21 eV (62%) in rev-vdW-DF2, 0.19 eV (57%) in RPBE. An apparent activation energy of sticking is only a rough measure of the saddle's energy from the gas. RPBE has no dispersion term, so can put a state that dispersion binds, as it does a large adsorbed molecule, far too high. The methods' agreement is therefore also counted without it."], "members": [{"member": "GaAs", "r²SCAN+rVV10": -0.9, "HSE06-D3(BJ)": -1.21, "rev-vdW-DF2": -0.7, "RPBE": 0.17}, {"member": "InAs", "note": "Its own record lists a doubt. In its lowest product a fragment is also bonded to a further atom of the surface, and other members may have missed such a form. ", "r²SCAN+rVV10": -1.14, "HSE06-D3(BJ)": -1.47, "rev-vdW-DF2": -0.88, "RPBE": 0.09, "ωB97M-V": -1.23}], "agreement": {"margin": 0.03, "all methods but RPBE": {"on_each_member's_sign": {"agree": 2, "disagree": 0}, "on_each_pair's_order": {"agree": 1, "disagree": 0}}, "all methods": {"on_each_member's_sign": {"agree": 0, "disagree": 2}, "on_each_pair's_order": {"agree": 1, "disagree": 0}}, "HSE06-D3(BJ) against r²SCAN+rVV10": {"on_each_member's_sign": {"agree": 2, "disagree": 0}, "on_each_pair's_order": {"agree": 1, "disagree": 0}, "mean_difference": -0.32, "mean_absolute_difference_as_percent_of_the_mean_size": 31.4, "mean_absolute_difference_in_changes_between_members_as_percent_of_their_mean_size": 8.3}, "rev-vdW-DF2 against r²SCAN+rVV10": {"on_each_member's_sign": {"agree": 2, "disagree": 0}, "on_each_pair's_order": {"agree": 1, "disagree": 0}, "mean_difference": 0.23, "mean_absolute_difference_as_percent_of_the_mean_size": 22.5, "mean_absolute_difference_in_changes_between_members_as_percent_of_their_mean_size": 25.0}, "RPBE against r²SCAN+rVV10": {"on_each_member's_sign": {"agree": 0, "disagree": 2}, "on_each_pair's_order": {"agree": 1, "disagree": 0}, "mean_difference": 1.15, "mean_absolute_difference_as_percent_of_the_mean_size": 112.7, "mean_absolute_difference_in_changes_between_members_as_percent_of_their_mean_size": 66.7}}}]}